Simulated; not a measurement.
{"formula": "La3Si4", "space_group": "Immm", "property": "electric field gradients and quadrupole couplings", "method": {"name": "r²SCAN", "program": "dft", "known_error": "In our tests on 74 crystals, none a known magnet or with a U, 83 quadrupole couplings lay typically 10% from the measured ones, but small ones can be far off, and in four salts with nearly degenerate d orbitals Fe's Mössbauer splittings were mostly 1.6 to 3 times too large."}, "notes": ["The gradients are for atoms at rest. Vzz is the tensor's principal value of largest size. A coupling is the size of eQVzz/h, for the isotope's tabulated quadrupole moment Q (Stone, IAEA, INDC(NDS)-0833, 2021). A site's number counts its element's sites in the structure's order.", "The gradients are those of the magnetic state, whose order, uneven filling of the orbitals or slight distortion can give a site a gradient or an asymmetry that the structure's symmetry forbids. Where it makes a site's atoms differ, the largest is given. An NQR line leaves out the hyperfine field of that order, which would split it."], "caution": "Some of these results are doubtful; see the notes after them.", "values": {"sites": {"La1": {"Vzz_1e21_V_per_m2": -2.14, "asymmetry": 0.65, "Vzz_axis": "along a", "isotope": "139La", "quadrupole_coupling_size_MHz": 10.7, "highest_NQR_line_MHz": 2.18}, "La2": {"Vzz_1e21_V_per_m2": -2.23, "asymmetry": 0.24, "Vzz_axis": "along a", "isotope": "139La", "quadrupole_coupling_size_MHz": 11.1, "highest_NQR_line_MHz": 2.36}, "Si1": {"Vzz_1e21_V_per_m2": -3.4, "asymmetry": 0.01}, "Si2": {"Vzz_1e21_V_per_m2": -3.37, "asymmetry": 0.45}}}, "structure": {"cell": {"a": 4.01, "b": 4.579, "c": 18.288}, "sites": [["La", "2a", 0, 0, 0], ["La", "4j", 0.5, 0, 0.1823], ["Si", "4i", 0, 0, 0.4352], ["Si", "4j", 0.5, 0, 0.3603]], "relaxed_in": "r²SCAN", "starting_structure": "a calculated one from the Alexandria database"}, "ground_state": {"method": "r²SCAN", "program": "dft", "energy_above_hull_meV_per_atom": 0, "magnetic_order": "ferromagnetic", "kind_of_order_is_decided_in_this_method": false}, "notes_on_the_results": {"notes": ["At Si1 and Si2, a coarser mesh of k-points may change the gradient by up to a quarter, or by 0.04 × 10²¹ V/m² where it is small.", "The remaining notes are on the crystal's structure and ground state.", "The magnetic order is undecided, since a rougher run with opposed spins, which are slight within the atomic spheres, ended near or below parallel spins and wasn't followed up. DFT often gives a metal weak moments that the real one lacks, so this one's may not be real."]}, "run_times": {"this_property": ["r²SCAN single point with electric field gradients, 2 runs (7 atoms, spin-polarised): 40 s (1,296 k-points) and 73 s (2,688 k-points) on 16 vCPUs (AMD EPYC)."]}}